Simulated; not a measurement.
{"formula": "C4H8BF4LiO", "space_group": "P2_1/c", "property": "relaxed structure and formation energy", "method": {"name": "r²SCAN+rVV10", "program": "dft", "known_error": "On molecular and organic crystals with hydrogen in our tests, none with a Hubbard U, it put 14 formation energies 0.1 eV per atom below their measured enthalpies, and made volumes 5% too small, on average. Its competing phases and elements may have used any of our builds. Put on one zero, their energies agreed within 0.13 meV per atom in nine of ten, but about one magnetic run in fifty ended in another state."}, "notes": ["DFT took every step of the relaxation. No distortion of lower symmetry was looked for, except any that an order of spins or orbitals brings, so the crystal may be unstable against one.", "The hull is built from a list of measured and predicted phases of these elements, in the same method. Most of those were relaxed by a learned potential and then loosely by DFT, which in a few left the potential's cell as it was.", "The formation energy leaves out zero-point energy, which matters with so much hydrogen.", "An organic compound can lie far above the hull and still keep, since its bonds change only over high barriers.", "The groups are judged by their atoms' distances, and leave out bonds to metals.", "A label such as H1 counts that element's sites, in the structure's order.", "The gap in r²SCAN+rVV10 is typically 20 to 30% too narrow, by our tests."], "caution": "Some of these results are doubtful; see the notes after them.", "values": {"formation_energy_eV_per_atom": -1.184, "energy_above_hull_meV_per_atom": 101, "cohesive_energy_eV_per_atom": 4.54, "band_gap_eV": 6.28, "gap_is_direct": true, "least_direct_gap_eV": 6.28, "density_g_per_cm3": 1.62, "volume_Å3_per_atom": 8.93, "magnetic_order": "none", "covalent_groups_of_non_metals_per_formula_unit": {"C4H8O": 1, "BF4": 1}, "dimensions_of_bonding": 2, "is_polar": false, "nearest_neighbours_Å": {"H–C": 1.09, "B–F": 1.37, "C–O": 1.44, "Li–F": 1.84}, "neighbours": {"Li": "3 F (1 at 1.84, 1 at 1.85 and 1 at 1.86 Å) and 1 O at 1.87 Å [LiF₃O tetrahedron, angles 106 to 114°]", "H1, H2, H3, H4, H5, H6, H7 and H8": "1 C at 1.09 to 1.10 Å", "B": "4 F (1 at 1.37, 2 at 1.41 and 1 at 1.42 Å)", "C1 and C2": "2 H at 1.09 to 1.10 Å (109° apart), 1 O at 1.44 to 1.46 Å and 1 C at 1.51 to 1.53 Å (O–C–C 104 to 106°)", "C3 and C4": "2 H at 1.09 Å (108° apart) and 2 C at 1.51 to 1.53 Å (C–C–C 101 to 103°)", "O": "2 C at 1.44 and 1.46 Å (109° apart) and 1 Li at 1.87 Å", "F1, F2 and F3": "1 B at 1.41 to 1.42 Å and 1 Li at 1.84 to 1.86 Å", "F4": "1 B at 1.37 Å"}, "lowest_mixture_of_other_formulas": [{"formula": "CH4", "space_group": "I-43m", "share_of_atoms": 0.395, "formation_energy_eV_per_atom": -0.258, "structure_is_from": "the Materials Project"}, {"formula": "H2BOF3·H2O", "space_group": "P2_1/c", "share_of_atoms": 0.263, "formation_energy_eV_per_atom": -1.934, "structure_is_from": "the Materials Project"}, {"formula": "LiBF4", "space_group": "Cmcm", "share_of_atoms": 0.158, "formation_energy_eV_per_atom": -3.206, "structure_is_from": "our own calculations"}, {"formula": "C", "share_of_atoms": 0.132}, {"formula": "LiF", "space_group": "Fm-3m", "share_of_atoms": 0.053, "formation_energy_eV_per_atom": -3.201, "structure_is_from": "the Materials Project"}], "energy_above_that_mixture_meV_per_atom": 101}, "measured": ["The calculation began from the structure of COD 1517259 (doi:10.1021/jp5046782).", "Measured: volume 9.82 Å³/atom (110 K, diffraction)."], "structure": {"cell": {"a": 8.359, "b": 8.976, "c": 9.635, "beta": 110.21}, "sites": [["Li", "4e", 0.0401, 0.1616, 0.3565], ["H", "4e", 0.1587, 0.0329, 0.8827], ["H", "4e", 0.3812, 0.0679, 0.9296], ["H", "4e", 0.2412, 0.1532, 0.663], ["H", "4e", 0.1884, 0.4887, 0.6425], ["H", "4e", 0.4267, 0.1274, 0.6142], ["H", "4e", 0.3744, 0.5809, 0.641], ["H", "4e", 0.409, 0.1588, 0.3241], ["H", "4e", 0.4539, 0.6442, 0.2798], ["B", "4e", 0.1515, 0.6779, 0.9299], ["C", "4e", 0.2706, 0.0818, 0.965], ["C", "4e", 0.3325, 0.2082, 0.6218], ["C", "4e", 0.3075, 0.0255, 0.121], ["C", "4e", 0.4131, 0.1539, 0.2124], ["O", "4e", 0.2377, 0.2385, 0.9734], ["F", "4e", 0.0364, 0.7152, 0.3411], ["F", "4e", 0.0966, 0.5368, 0.866], ["F", "4e", 0.1387, 0.6803, 0.0718], ["F", "4e", 0.3142, 0.707, 0.9362]], "relaxed_in": "r²SCAN+rVV10", "before_relaxation": {"source": "one from the Crystallography Open Database, whose cell is measured, but whose atoms' places may be assumed or poorly refined", "space_group": "P2_1/c", "cell": {"a": 9.006, "b": 9.174, "c": 9.669, "beta": 110.86}, "sites": [["Li", "4e", 0.0343, 0.1574, 0.3629], ["H", "4e", 0.1205, 0.0448, 0.9873], ["H", "4e", 0.2472, 0.0429, 0.9048], ["H", "4e", 0.297, 0.139, 0.6695], ["H", "4e", 0.3028, 0.5026, 0.6942], ["H", "4e", 0.4165, 0.1384, 0.5793], ["H", "4e", 0.4254, 0.5202, 0.6091], ["H", "4e", 0.4294, 0.1784, 0.2998], ["H", "4e", 0.4604, 0.671, 0.2992], ["B", "4e", 0.141, 0.6679, 0.9194], ["C", "4e", 0.2237, 0.0839, 0.9895], ["C", "4e", 0.3431, 0.1995, 0.6101], ["C", "4e", 0.3491, 0.0473, 0.1282], ["C", "4e", 0.4284, 0.1727, 0.1972], ["O", "4e", 0.219, 0.2409, 0.9822], ["F", "4e", 0.0467, 0.7237, 0.33], ["F", "4e", 0.0796, 0.5362, 0.8556], ["F", "4e", 0.1261, 0.6761, 0.0581], ["F", "4e", 0.2931, 0.6841, 0.9335]]}}, "notes_on_the_results": {"notes": ["The crystal's relaxation moved far from the starting structure.", "Its volume ends 9% smaller and its cell's a ends 7% shorter than in the measured structure from which it began. The calculation leaves out thermal and zero-point expansion.", "Through its 1 O and 3 F, Li shares corners with 3 B. Through its 4 F, B shares corners with 3 Li. That count leaves out C.", "The strongest bonds, judged by their lengths, form layers, and the shortest contact between those is H–H at 2.33 Å. Between atoms other than H it is C–F at 3.19 Å.", "Started from a learned potential's guess instead, DFT ends with 68 of the 76 atoms over 0.15 Å from the places that are given, by up to 0.98 Å for H. That is 50 meV higher for all 76 atoms together.", "The formation energy is relative to bcc Li, H₂ molecules, α-rhombohedral B, graphite, O₂ molecules and F₂ molecules.", "The LiBF₄ in the mixture lies 17 meV per atom below a measured form, which is in space group P3_121 (COD 1505727).", "No moments survive from a start with parallel spins.", "The band gap is direct, at Γ."]}, "run_times": {"relaxation_and_ground_state": ["The learned potential PET-MAD, first guess at the structure, which DFT may not use (76 atoms): 46 s on 4 vCPUs (AMD EPYC).", "r²SCAN+rVV10 single point, 2 runs (76 atoms, 16 k-points, spin-polarised): 19 to 33 s each on 16 vCPUs.", "r²SCAN+rVV10 relaxation, 6 runs (76 atoms): from 13 s (12 k-points, 3 steps) to 49 s (16 k-points, 15 steps) on 16 vCPUs (AMD EPYC), summing to 2.9 min.", "r²SCAN+rVV10 single point with band energies, 2 runs (76 atoms, 16 k-points): 11 s (bands at 5 k-points) and 26 s (bands at 46 k-points) on 16 vCPUs (AMD EPYC).", "Together these used 73 vCPU-minutes."]}}